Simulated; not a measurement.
{"formula": "LaZr3F15", "space_group": "R3m", "property": "dielectric response", "method": {"name": "r²SCAN perturbation theory, at 0 K", "program": "dft"}, "notes": ["The indices and the reflectance, at normal incidence, hold well below the gap and above the vibrations, and the polarisability is by Clausius and Mossotti's relation. A single permittivity is a mean over directions, and the single index and the reflectance follow from the mean electronic permittivity. The principal indices are listed lowest first, and the birefringence is their spread.", "Tensors have x along a and y in the plane of a and b, and a Born tensor is that of the atom at its site's listed position, with a row for each direction of the field. An element's sites are numbered in the structure's order.", "The listed frequencies are harmonic, at Γ and transverse, with each degenerate set given once. Stability away from Γ wasn't calculated.", "The remaining notes are on the crystal's structure and ground state.", "The gap of a halide in r²SCAN is typically 25 to 35% too narrow, by our tests."], "caution": "Some of these results are doubtful; see the notes after them.", "values": {"static_permittivity": null, "electronic_permittivity": 2.44, "ionic_permittivity": null, "refractive_index": 1.56, "principal_refractive_indices": [1.563, 1.563, 1.564], "birefringence": 0.002, "reflectance_below_the_gap": 0.048, "electronic_polarisability_Å3_per_formula_unit": 21.4, "static_permittivity_tensor": null, "electronic_permittivity_tensor": [[2.44, 0, 0], [0, 2.44, 0], [0, 0, 2.45]], "born_charges_e": [{"site": "La", "mean": 4.57, "tensor": [[4.47, 0, 0], [0, 4.47, 0], [0, 0, 4.76]]}, {"site": "Zr", "mean": 5.0, "tensor": [[5.09, -0.1, -0.26], [-0.1, 4.96, 0.15], [-0.14, 0.08, 4.96]]}, {"site": "F1", "mean": -1.38, "tensor": [[-1.51, 0.49, -0.93], [0.49, -0.94, 0.54], [-0.92, 0.53, -1.7]]}, {"site": "F2", "mean": -1.28, "tensor": [[-1.37, 0.37, 0.88], [0.37, -0.94, -0.51], [0.82, -0.47, -1.54]]}, {"site": "F3", "mean": -1.28, "tensor": [[-1.8, 0.65, -0.51], [0.65, -1.05, 0.29], [-0.48, 0.28, -0.99]]}, {"site": "F4", "mean": -1.29, "tensor": [[-1.42, 0.71, -0.66], [0.71, -1.29, 0.56], [-0.65, 0.56, -1.16]]}], "infrared_active_frequencies_cm-1": [20, 95, 102, 110, 130, 161, 173, 174, 184, 184, 185, 191, 205, 207, 253, 268, 289, 308, 312, 338, 364, 372, 430, 490, 491, 519, 541, 609, 649], "permittivity_that_each_adds": null, "other_optical_frequencies_cm-1": [80, 117, 154, 197, 236, 347, 385], "highest_polar_longitudinal_frequency_cm-1": 659}, "structure": {"cell": {"a": 12.407, "c": 6.213}, "sites": [["La", "3a", 0, 0, 0.0217], ["Zr", "9b", 0.1442, 0.8558, 0.5161], ["F", "9b", 0.0741, 0.9259, 0.3107], ["F", "9b", 0.0801, 0.9199, 0.755], ["F", "9b", 0.2189, 0.7811, 0.7028], ["F", "18c", 0.0802, 0.3746, 0.2954]], "relaxed_in": "r²SCAN", "starting_structure": "a calculated one from the Open Quantum Materials Database"}, "ground_state": {"method": "r²SCAN", "program": "dft", "energy_above_hull_meV_per_atom": 23, "magnetic_order": "none"}, "notes_on_the_results": {"notes": ["The static permittivity is too unsure to count as a result. A polar vibration, at 20 cm⁻¹, is too near zero to tell whether the crystal would distort, since for such a vibration a real frequency under 29 cm⁻¹ can't be told from an imaginary one. As calculated, the static permittivity would be 17.6 in the plane of a and b and 9.39 along c, with a mean of 14.9. The polar vibrations' mean frequency, weighted by what each adds and taken over inverse squares, is only roughly 46 cm⁻¹.", "The lowest optical vibration's kinetic energy is 93% F, and the highest one's 99% F."], "on_the_method": {"known_error": "In our tests against measurements, in r²SCAN, electronic permittivities under 5, in transition metals' compounds, were typically 10% off (4 crystals)."}}, "run_times": {"this_property": ["r²SCAN DFPT Γ-point phonons, permittivity and Born charges with their ground state (19 atoms, 54 k-points, further k-points of its own for the field's response): 60 s on 16 vCPUs (Intel Xeon)."]}}